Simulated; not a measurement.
{"formula": "ScP3O9", "space_group": "Cc", "property": "Seebeck coefficient against doping and temperature", "of": {"carriers": "electrons"}, "method": {"name": "Boltzmann equation at a constant relaxation time, on HSE06's bands with spin–orbit coupling, as our own script fitted them to its levels and r²SCAN's", "program": "The DFT code and BoltzTraP2 26.3.1", "known_error": "In our only tests with gaps over 1 eV in r²SCAN, on three oxides and TiCoSb, whose gaps reach 2.2 eV, it fell short of all 14 measured coefficients, typically by a third."}, "notes": ["BoltzTraP2 interpolated the bands from 80 k-points that symmetry leaves distinct, and misses further points near the edges by about 3 meV.", "Each mass is that of one parabolic band with as many electrons and the same conductivity or Seebeck coefficient.", "The values without an axis are for grains of all orientations side by side. In so low a symmetry the axes are the conductivity's principal ones, which are found anew at each doping and temperature.", "While one sign of carrier conducts, the coefficient depends on how the relaxation time changes with energy, and not on its length. The second set of values has scattering in proportion to the density of states, which in doped crystals missed measurements by more, nearly always falling short, and sometimes had the wrong sign.", "Doping only moves the Fermi level in the static crystal's bands, which is crude at 10²¹ per cm³. Phonon drag and polarons are left out, and whether the crystal can be so doped or so heated isn't calculated.", "The remaining notes are on the crystal's structure and ground state.", "The gap in r²SCAN is typically 20 to 30% too narrow, by our tests."], "caution": "Some of these results are doubtful; see the notes after them.", "structure": {"cell": {"a": 13.619, "b": 6.569, "c": 9.718, "beta": 127.13}, "sites": [["Sc", "4a", 0, 0.2358, 0], ["P", "4a", 0.1439, 0.1044, 0.829], ["P", "4a", 0.2417, 0.4329, 0.7285], ["P", "4a", 0.3543, 0.0851, 0.6691], ["O", "4a", 0.0397, 0.1228, 0.8393], ["O", "4a", 0.1285, 0.0444, 0.2018], ["O", "4a", 0.1536, 0.4182, 0.0952], ["O", "4a", 0.1709, 0.323, 0.7908], ["O", "4a", 0.2599, 0.2615, 0.6295], ["O", "4a", 0.2692, 0.067, 0.0145], ["O", "4a", 0.3621, 0.4905, 0.3824], ["O", "4a", 0.3974, 0.0217, 0.3318], ["O", "4a", 0.4488, 0.1678, 0.653]], "relaxed_in": "r²SCAN", "starting_structure": "a calculated one from the Materials Cloud three-dimensional crystals database, as copied in the data set Massive Atomic Diversity"}, "values": {"net_doping_per_cm3": [1e+18, 1e+19, 1e+20, 1e+21], "seebeck_coefficient_microvolt_per_K": {"300 K": [-688, -490, -293, -109], "600 K": [-769, -570, -372, -177], "900 K": [-813, -614, -416, -218]}, "seebeck_coefficient_with_scattering_by_density_of_states_microvolt_per_K": {"300 K": [-631, -432, -237, -53], "600 K": [-721, -522, -324, -127], "900 K": [-771, -572, -374, -175]}, "seebeck_coefficient_by_axis_microvolt_per_K": {"best conducting": {"300 K": [-684, -485, -289, -106], "600 K": [-764, -566, -368, -172], "900 K": [-808, -609, -411, -213]}, "second": {"300 K": [-692, -494, -297, -110], "600 K": [-773, -574, -376, -181], "900 K": [-818, -619, -421, -223]}, "third": {"300 K": [-696, -498, -301, -116], "600 K": [-777, -579, -381, -186], "900 K": [-821, -622, -424, -226]}}, "conductivity_over_relaxation_time_1e18_per_ohm_m_s": {"300 K": [0.0048, 0.048, 0.47, 3.6], "600 K": [0.0021, 0.021, 0.21, 1.7], "900 K": [0.0011, 0.011, 0.11, 1.0]}, "conductivity_over_relaxation_time_by_axis_1e18_per_ohm_m_s": {"best conducting": {"300 K": [0.0085, 0.084, 0.82, 6.1], "600 K": [0.0036, 0.036, 0.35, 2.9], "900 K": [0.0019, 0.019, 0.19, 1.7]}, "second": {"300 K": [0.0031, 0.031, 0.3, 2.4], "600 K": [0.0014, 0.014, 0.14, 1.1], "900 K": [0.00077, 0.0077, 0.076, 0.68]}, "third": {"300 K": [0.0029, 0.029, 0.28, 2.2], "600 K": [0.0014, 0.013, 0.13, 1.1], "900 K": [0.00076, 0.0076, 0.076, 0.68]}}, "fermi_level_above_the_conduction_band_bottom_eV": {"300 K": [-0.15, -0.09, -0.03, 0.05], "600 K": [-0.38, -0.26, -0.14, -0.01], "900 K": [-0.63, -0.45, -0.27, -0.08]}, "conductivity_mass_in_electron_masses": {"300 K": [5.8, 5.9, 6.0, 7.9], "600 K": [13, 13, 14, 16], "900 K": [25, 25, 25, 28]}, "seebeck_mass_in_electron_masses": {"300 K": [4.5, 4.5, 4.5, 4.0], "600 K": [4.2, 4.2, 4.2, 3.9], "900 K": [4.0, 4.0, 3.9, 3.7]}, "highest_power_factor_over_relaxation_time_1e10_W_per_m_K2_s": {"300 K": 5.5, "600 K": 5.5, "900 K": 4.8}, "doping_at_that_power_factor_per_cm3": {"300 K": 4e+20, "600 K": 8e+20, "900 K": 1e+21}, "seebeck_coefficient_at_that_power_factor_microvolt_per_K": {"300 K": -180, "600 K": -196, "900 K": -218}, "gap_of_these_bands_eV": 7.34}, "ground_state": {"method": "r²SCAN", "program": "dft", "energy_above_hull_meV_per_atom": 8, "magnetic_order": "none"}, "notes_on_the_results": {"notes": ["The electrons are so heavy that they may hop rather than move in bands, which the calculation assumes.", "The bands are r²SCAN's, corrected by a fit to HSE06's own levels at 37 k-points. Near the edges the fit misses a point that is left out of it by about 2 meV, on average.", "The bands have a gap of 7.34 eV, against a gap of 5.83 eV in r²SCAN with spin–orbit coupling.", "Within 0.3 eV of their bottom, the conduction bands have minima at Γ (one valley), at a point near k = (0, 0.19, 0) (2 valleys, 0.10 eV higher), at a point near k = (0.31, 0, −0.31) (2 valleys, 0.17 eV higher), at a point near k = (0.01, 0.63, 0) (2 valleys, 0.17 eV higher) and further off at other points. Here k is in the reciprocal axes of the conventional cell. Valleys with a barrier of under 15 meV between them count as one.", "The highest power factor is sought among the dopings of 10¹⁷ to 10²¹ per cm³ that give the coefficient the carriers' own sign, and leave the Fermi level within 0.5 eV of the gap. At 900 K it is still rising at one of those limits.", "The remaining notes are on the crystal's structure and ground state.", "The crystal lies 8 meV per atom above another structure of this formula, one from the Materials Project in space group I-43d."]}, "run_times": {"this_property": ["r²SCAN+SOC single point with band energies, 4 runs (26 atoms, 36 k-points): from 33 s (bands at 8 k-points) to 2.2 min (bands at 79 k-points) on 16 vCPUs (Intel Xeon), summing to 4.6 min.", "Gaussian-process model of a hybrid's correction to the bands, 3 runs: 2 s each on 4 vCPUs (AMD EPYC), summing to 6 s.", "HSE06+SOC single point with band energies, 3 runs (26 atoms, 16 k-points, light settings): from 2.9 min (bands at 9 k-points) to 8.0 min (bands at 12 k-points) on 32 vCPUs, summing to 18 min.", "BoltzTraP2, band interpolation and Boltzmann transport (26 atoms, 40 bands, 80 irreducible k-points): 8 s on 4 vCPUs (AMD EPYC).", "BoltzTraP2, band interpolation and search for valleys (26 atoms, 40 bands, 80 irreducible k-points): 3 s on 4 vCPUs (AMD EPYC).", "Together these used 11 vCPU-hours."]}}